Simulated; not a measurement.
{"formula": "Fe2MnAl", "space_group": "P4mm", "property": "magnetic moments under pressure", "method": {"name": "r²SCAN, from cells of slightly less and more volume with the shape and atoms relaxed, at 0 K", "program": "dft", "known_error": "In our tests of r²SCAN on three strongly magnetic metals, the net moment's fall with pressure was within 12% of the measured one in two of them, but three times too small in YFe₂, and in 29 crystals whose d ln m/d ln V was 1 or more, another meta-GGA found no magnetic order in half, and typically differed by a factor of two in the rest."}, "notes": ["The remaining notes are on the crystal's structure and ground state.", "r²SCAN puts the magnetic metals Cr, Fe and Co too low in energy beside many of their compounds, so one that has been made can seem unstable, most of all where that element is among its competing phases.", "r²SCAN can give a metal moments that are too large, or that the real one lacks, and can choose the wrong order."], "caution": "The crystal's structure or ground state is in some doubt; see the notes after the results.", "structure": {"cell": {"a": 2.992, "c": 5.7}, "sites": [["Fe", "1a", 0, 0, 0], ["Fe", "1b", 0.5, 0.5, 0.2207], ["Mn", "1a", 0, 0, 0.4742], ["Al", "1b", 0.5, 0.5, 0.7486]], "relaxed_in": "r²SCAN", "starting_structure": "a calculated one from the Alexandria database"}, "values": {"log_moment_slope_with_log_volume": 0.78, "hydrostatic_bulk_modulus_GPa": 116}, "ground_state": {"method": "r²SCAN", "program": "dft", "energy_above_hull_meV_per_atom": 51, "magnetic_order": "ferromagnetic"}, "notes_on_the_results": {"notes": ["With 2% less and more volume (steps of 0.02 in ln V), and the shape and atoms relaxed, in the same magnetic order, the pressure changes by +2.41 and −2.25 GPa, which is a bulk modulus of 116 GPa. Each 1% of volume changes a by 0.29% and c by 0.41%.", "The integral of the spin density's size, which is 2.31 μB per atom, changes by −1.61% when squeezed and by +1.51% when stretched, so d ln m/d ln V is 0.78. The net moment changes by −0.141 and +0.129 μB per formula unit.", "The remaining notes are on the crystal's structure and ground state.", "Another structure of this formula, one from the Materials Project in space group F-43m, lies 37 meV per atom below the crystal."]}, "run_times": {"this_property": ["r²SCAN relaxation in a fixed cell, 5 runs (4 atoms, 3,872 k-points, spin-polarised): from 22 s (2 steps) to 44 s (4 steps) on 16 vCPUs (Intel Xeon), summing to 2.5 min."]}}